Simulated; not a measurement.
{"formula": "TiGeTe", "space_group": "P4/nmm", "property": "one free layer's structure and bands, and the energy to peel it off the crystal", "method": {"name": "r²SCAN+rVV10", "program": "dft", "known_error": "In our tests its exfoliation energies lay within the wide scatter of measurements for three crystals and 35% under the one measurement for a fourth, and of gapless layers only graphene has been compared, whose work function it put 0.3 eV too low."}, "notes": ["The layer's values leave out spin–orbit coupling.", "The shortest contact between the crystal's layers is Te–Te.", "The layer was relaxed with about 14 Å of vacuum between its images, keeping its symmetry, and wasn't tested for distortions or unstable vibrations. Its cell is converged to about 0.3% by its stress, with any steps made between relaxations in fixed cells.", "The space group and the ground state are the bulk crystal's, as are the sizes of the errors in the later notes, though their warnings about the method hold for the layer too."], "values": {"exfoliation_energy_meV_per_Å2": 29.2, "exfoliation_energy_meV_per_atom": 64, "layer_band_gap_eV": 0.0, "layer_states_at_fermi_level_per_eV_per_atom": 0.33, "layer_work_function_eV": 4.93, "layer_magnetic_order": "none", "layer_thickness_between_outermost_nuclei_Å": 6.63, "layer_strain_when_freed_percent": -0.5, "layer_spacing_in_the_crystal_Å": 9.43, "shortest_contact_between_layers_Å": 3.88}, "structure": {"free_layer": {"layer_group_in_its_standard_setting": "p4/nmm", "cell": {"a": 3.613, "b": 3.613, "gamma": 90.0}, "columns": ["element", "x", "y", "height_Å"], "atoms": [["Ti", 0.5, 0.5, -2.034], ["Ti", 0.0, 0.0, 2.034], ["Ge", 0.0, 0.5, 0.0], ["Ge", 0.5, 0.0, 0.0], ["Te", 0.0, 0.0, -3.313], ["Te", 0.5, 0.5, 3.313]], "relaxed_in": "r²SCAN+rVV10"}, "bulk_crystal": {"origin_choice": 2, "cell": {"a": 3.633, "c": 9.433}, "sites": [["Ti", "2c", 0.25, 0.25, 0.2154], ["Ge", "2a", 0.75, 0.25, 0], ["Te", "2c", 0.25, 0.25, 0.6545]], "relaxed_in": "r²SCAN+rVV10", "starting_structure": "a calculated one from the Open Quantum Materials Database"}}, "ground_state": {"method": "r²SCAN+rVV10", "program": "dft", "energy_above_hull_meV_per_atom": 0, "magnetic_order": "none"}, "run_times": {"this_property": ["r²SCAN+rVV10 single point, 5 runs (6 atoms): from 14 s (225 k-points, cell with vacuum) to 24 s (225 k-points, spin-polarised, cell with vacuum) on 4 vCPUs (AMD EPYC), summing to 95 s.", "r²SCAN+rVV10 single point (6 atoms, 1,575 k-points): 14 s on 16 vCPUs (AMD EPYC).", "r²SCAN+rVV10 relaxation in a fixed cell, 3 runs (6 atoms, 225 k-points, cell with vacuum, 5 steps): 8 to 12 s each on 16 vCPUs (AMD EPYC), summing to 29 s.", "r²SCAN+rVV10 single point with band energies (6 atoms, 225 k-points, bands at 100 k-points, cell with vacuum): 10 s on 16 vCPUs (AMD EPYC).", "Together these used 20 vCPU-minutes."]}}